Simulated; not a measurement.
{"series": "A molecule breaks one of a surface atom's bonds (the proton's relay: H₂O; the surface: Si(111), with one CH₃ on each top Si atom; the site: 1; the bond: to *Si (a back bond); the atom's end groups: (CH₃); the atom's bonds to the solid: 3)", "what_changes": "the etchant", "about": "These values are gathered from the members' own records, and the series may have further members that aren't given here. A pair of members is compared in the methods that have both. The methods disagree on it if two put it in opposite orders, each by more than any stated margin, and it's otherwise too close to tell if one is within that margin. Signs are counted likewise. A percentage is null where the mean size is within the margin. Agreement between methods doesn't show that they're right.", "quantities": [{"quantity": "the adsorption energy, in eV", "methods_and_checks": ["Plane-wave PAW DFT on slabs in VASP 6.6.1, with no zero-point terms. A learned potential proposed the structures, r²SCAN+rVV10 converged them, and any other method is a single point on those. Where 17 saddles from the same search were set against experiments, mostly for small molecules on silicon and metals, r²SCAN+rVV10's energy from the gas was off by 0.38 eV on average (70% of their mean size), and too low in 16. Against seven measured activation energies of eliminations from silanes, halodisilanes and germanes in the gas, r²SCAN+rVV10 with zero-point terms was off by 0.18 eV on average (8%), and missed our mark on the changes between like reactions (0.28 eV off, or about 100% of their mean size). On those molecules ωB97M-V (7%) and CCSD(T) (5%) met our marks. The highest step of one atom's removal didn't predict the measured activation energies of eight whole etches of Si and SiO₂, and missed our mark. Three of those, all by halogens or their atoms, had a stage for which no path to a stable product was found, and the other five were off by 0.8 eV on average (about 80%). These checks, and any counts of repeated searches, are from calculations in our DFT code, another code. The quickest 26 of 28 steps that were searched afresh in both codes had the same sort of outcome, though in one a search found only a part of the path. Their r²SCAN+rVV10 barriers and other energies differed by a mean 0.018 eV (under 2%), and by at most 0.05 eV but for two reaction energies (0.13 and 0.28 eV), whose searches probably found different products. The other 2 weren't compared. RPBE has no dispersion term, so can put a state that dispersion binds, as it does a large adsorbed molecule, far too high. The methods' agreement is therefore also counted without it. A value “on a cluster” is a hybrid's on the slab, corrected to the named method on a cluster that is cut from it, and so isn't independent of that hybrid's."], "members": [{"member": "HF", "r²SCAN+rVV10": -0.7, "CCSD(T) on a cluster": -0.56, "HSE06-D3(BJ)": -0.63, "rev-vdW-DF2": -0.63, "RPBE": -0.28, "ωB97M-V on a cluster": -0.59}, {"member": "H₂O", "note": "Its own record lists a doubt. Its path starts with one bond already parted, for which no saddle was located.", "r²SCAN+rVV10": -0.52, "CCSD(T) on a cluster": -0.42, "HSE06-D3(BJ)": -0.46, "rev-vdW-DF2": -0.45, "RPBE": -0.09, "ωB97M-V on a cluster": -0.44}], "agreement": {"margin": 0.03, "all methods but CCSD(T) on a cluster and RPBE and ωB97M-V on a cluster": {"on_each_member's_sign": {"agree": 2, "disagree": 0}, "on_each_pair's_order": {"agree": 1, "disagree": 0}}, "all methods": {"on_each_member's_sign": {"agree": 2, "disagree": 0}, "on_each_pair's_order": {"agree": 1, "disagree": 0}}, "HSE06-D3(BJ) against r²SCAN+rVV10": {"on_each_member's_sign": {"agree": 2, "disagree": 0}, "on_each_pair's_order": {"agree": 1, "disagree": 0}, "mean_difference": 0.065, "mean_absolute_difference_as_percent_of_the_mean_size": 10.7, "mean_absolute_difference_in_changes_between_members_as_percent_of_their_mean_size": 5.6}, "rev-vdW-DF2 against r²SCAN+rVV10": {"on_each_member's_sign": {"agree": 2, "disagree": 0}, "on_each_pair's_order": {"agree": 1, "disagree": 0}, "mean_difference": 0.07, "mean_absolute_difference_as_percent_of_the_mean_size": 11.5, "mean_absolute_difference_in_changes_between_members_as_percent_of_their_mean_size": 0.0}, "CCSD(T) on a cluster against r²SCAN+rVV10": {"on_each_member's_sign": {"agree": 2, "disagree": 0}, "on_each_pair's_order": {"agree": 1, "disagree": 0}, "mean_difference": 0.12, "mean_absolute_difference_as_percent_of_the_mean_size": 19.7, "mean_absolute_difference_in_changes_between_members_as_percent_of_their_mean_size": 22.2}, "RPBE against r²SCAN+rVV10": {"on_each_member's_sign": {"agree": 2, "disagree": 0}, "on_each_pair's_order": {"agree": 1, "disagree": 0}, "mean_difference": 0.425, "mean_absolute_difference_as_percent_of_the_mean_size": 69.7, "mean_absolute_difference_in_changes_between_members_as_percent_of_their_mean_size": 5.6}, "ωB97M-V on a cluster against r²SCAN+rVV10": {"on_each_member's_sign": {"agree": 2, "disagree": 0}, "on_each_pair's_order": {"agree": 1, "disagree": 0}, "mean_difference": 0.095, "mean_absolute_difference_as_percent_of_the_mean_size": 15.6, "mean_absolute_difference_in_changes_between_members_as_percent_of_their_mean_size": 16.7}}}, {"quantity": "the reaction energy, in eV", "methods_and_checks": ["Plane-wave PAW DFT on slabs in VASP 6.6.1, with no zero-point terms. A learned potential proposed the structures, r²SCAN+rVV10 converged them, and any other method is a single point on those. Where 17 saddles from the same search were set against experiments, mostly for small molecules on silicon and metals, r²SCAN+rVV10's energy from the gas was off by 0.38 eV on average (70% of their mean size), and too low in 16. Against seven measured activation energies of eliminations from silanes, halodisilanes and germanes in the gas, r²SCAN+rVV10 with zero-point terms was off by 0.18 eV on average (8%), and missed our mark on the changes between like reactions (0.28 eV off, or about 100% of their mean size). On those molecules ωB97M-V (7%) and CCSD(T) (5%) met our marks. The highest step of one atom's removal didn't predict the measured activation energies of eight whole etches of Si and SiO₂, and missed our mark. Three of those, all by halogens or their atoms, had a stage for which no path to a stable product was found, and the other five were off by 0.8 eV on average (about 80%). These checks, and any counts of repeated searches, are from calculations in our DFT code, another code. The quickest 26 of 28 steps that were searched afresh in both codes had the same sort of outcome, though in one a search found only a part of the path. Their r²SCAN+rVV10 barriers and other energies differed by a mean 0.018 eV (under 2%), and by at most 0.05 eV but for two reaction energies (0.13 and 0.28 eV), whose searches probably found different products. The other 2 weren't compared. RPBE has no dispersion term, so can put a state that dispersion binds, as it does a large adsorbed molecule, far too high. The methods' agreement is therefore also counted without it. A value “on a cluster” is a hybrid's on the slab, corrected to the named method on a cluster that is cut from it, and so isn't independent of that hybrid's."], "members": [{"member": "HF", "note": "It's to the lowest product found, which is at another bond or site than the path. The path's own is +0.08 eV in r²SCAN+rVV10.", "r²SCAN+rVV10": -0.07, "HSE06-D3(BJ)": 0.17, "rev-vdW-DF2": 0.05, "RPBE": 0.71}, {"member": "H₂O", "note": "Its own record lists a doubt.", "r²SCAN+rVV10": 0.74, "CCSD(T) on a cluster": 0.9, "HSE06-D3(BJ)": 0.94, "rev-vdW-DF2": 0.82, "RPBE": 1.59, "ωB97M-V on a cluster": 0.78}], "agreement": {"margin": 0.03, "all methods but RPBE and CCSD(T) on a cluster and ωB97M-V on a cluster": {"on_each_member's_sign": {"agree": 1, "disagree": 1}, "on_each_pair's_order": {"agree": 1, "disagree": 0}}, "all methods": {"on_each_member's_sign": {"agree": 1, "disagree": 1}, "on_each_pair's_order": {"agree": 1, "disagree": 0}}, "HSE06-D3(BJ) against r²SCAN+rVV10": {"on_each_member's_sign": {"agree": 1, "disagree": 1}, "on_each_pair's_order": {"agree": 1, "disagree": 0}, "mean_difference": 0.22, "mean_absolute_difference_as_percent_of_the_mean_size": 54.3, "mean_absolute_difference_in_changes_between_members_as_percent_of_their_mean_size": 4.9}, "rev-vdW-DF2 against r²SCAN+rVV10": {"on_each_member's_sign": {"agree": 1, "disagree": 1}, "on_each_pair's_order": {"agree": 1, "disagree": 0}, "mean_difference": 0.1, "mean_absolute_difference_as_percent_of_the_mean_size": 24.7, "mean_absolute_difference_in_changes_between_members_as_percent_of_their_mean_size": 4.9}, "RPBE against r²SCAN+rVV10": {"on_each_member's_sign": {"agree": 1, "disagree": 1}, "on_each_pair's_order": {"agree": 1, "disagree": 0}, "mean_difference": 0.815, "mean_absolute_difference_as_percent_of_the_mean_size": 201.2, "mean_absolute_difference_in_changes_between_members_as_percent_of_their_mean_size": 8.6}}}]}